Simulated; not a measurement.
{"formula": "BiGaO2S", "space_group": "P4mm", "property": "Seebeck coefficient against doping and temperature", "of": {"carriers": "holes"}, "method": {"name": "Boltzmann equation at a constant relaxation time, on r²SCAN's bands with spin–orbit coupling", "program": "The DFT code and BoltzTraP2 26.3.1", "known_error": "In our only tests with gaps over 1 eV in r²SCAN, on three oxides and TiCoSb, whose gaps reach 2.2 eV, it fell short of all 14 measured coefficients, typically by a third."}, "notes": ["BoltzTraP2 interpolated the bands from 360 k-points that symmetry leaves distinct, and misses further points near the edges by about 1 meV.", "Each mass is that of one parabolic band with as many holes and the same conductivity or Seebeck coefficient.", "The values without an axis are for grains of all orientations side by side.", "While one sign of carrier conducts, the coefficient depends on how the relaxation time changes with energy, and not on its length. The second set of values has scattering in proportion to the density of states, which in doped crystals missed measurements by more, nearly always falling short, and sometimes had the wrong sign.", "Doping only moves the Fermi level in the static crystal's bands, which is crude at 10²¹ per cm³. Phonon drag and polarons are left out, and whether the crystal can be so doped or so heated isn't calculated."], "caution": "Some of these results are doubtful; see the notes after them.", "values": {"net_doping_per_cm3": [1e+18, 1e+19, 1e+20, 1e+21], "seebeck_coefficient_microvolt_per_K": {"300 K": [578, 382, 207, 120], "600 K": [744, 546, 354, 191], "900 K": [813, 615, 418, 231]}, "seebeck_coefficient_with_scattering_by_density_of_states_microvolt_per_K": {"300 K": [492, 296, 115, 27], "600 K": [615, 417, 227, 95], "900 K": [710, 512, 319, 163]}, "seebeck_coefficient_by_axis_microvolt_per_K": {"a": {"300 K": [578, 382, 208, 125], "600 K": [749, 552, 360, 197], "900 K": [819, 621, 424, 236]}, "c": {"300 K": [573, 377, 199, 88], "600 K": [693, 495, 301, 123], "900 K": [739, 540, 343, 149]}}, "conductivity_over_relaxation_time_1e18_per_ohm_m_s": {"300 K": [0.031, 0.31, 3.0, 26], "600 K": [0.027, 0.27, 2.6, 24], "900 K": [0.024, 0.24, 2.4, 23]}, "conductivity_over_relaxation_time_by_axis_1e18_per_ohm_m_s": {"a": {"300 K": [0.041, 0.41, 3.9, 35], "600 K": [0.036, 0.36, 3.5, 34], "900 K": [0.033, 0.33, 3.3, 32]}, "c": {"300 K": [0.012, 0.12, 1.1, 8.8], "600 K": [0.0083, 0.083, 0.8, 6.2], "900 K": [0.0055, 0.055, 0.54, 4.3]}}, "undoped_seebeck_coefficient_microvolt_per_K": {"900 K": -477}, "undoped_seebeck_coefficient_with_scattering_by_density_of_states_microvolt_per_K": {"900 K": -952}, "undoped_seebeck_coefficient_by_axis_microvolt_per_K": {"a": {"900 K": -381}, "c": {"900 K": -824}}, "undoped_conductivity_over_relaxation_time_1e18_per_ohm_m_s": {"900 K": 0.00019}, "undoped_conductivity_over_relaxation_time_by_axis_1e18_per_ohm_m_s": {"a": {"900 K": 0.00023}, "c": {"900 K": 0.00013}}, "undoped_carriers_of_each_sign_per_cm3": {"900 K": 2000000000000000.0}, "fermi_level_below_the_valence_band_top_eV": {"300 K": [-0.1, -0.04, 0.03, 0.14], "600 K": [-0.29, -0.17, -0.04, 0.1], "900 K": [-0.5, -0.32, -0.14, 0.05]}, "conductivity_mass_in_electron_masses": {"300 K": [0.9, 0.9, 0.94, 1.1], "600 K": [1.1, 1.1, 1.1, 1.2], "900 K": [1.2, 1.2, 1.2, 1.2]}, "seebeck_mass_in_electron_masses": {"300 K": [1.9, 1.9, 2.2, 4.5], "600 K": [3.5, 3.5, 3.6, 4.4], "900 K": [4.0, 4.0, 4.0, 4.2]}, "highest_power_factor_over_relaxation_time_1e10_W_per_m_K2_s": {"300 K": 38, "600 K": 89, "900 K": 120}, "doping_at_that_power_factor_per_cm3": {"300 K": 1e+21, "600 K": 1e+21, "900 K": 1e+21}, "seebeck_coefficient_at_that_power_factor_microvolt_per_K": {"300 K": 120, "600 K": 191, "900 K": 231}, "gap_of_these_bands_eV": 1.73}, "structure": {"cell": {"a": 3.781, "c": 5.647}, "sites": [["Bi", "1a", 0, 0, 0], ["Ga", "1b", 0.5, 0.5, 0.3658], ["O", "2c", 0.5, 0, 0.246], ["S", "1b", 0.5, 0.5, 0.7605]], "relaxed_in": "r²SCAN", "starting_structure": "a calculated one from the Open Quantum Materials Database"}, "ground_state": {"method": "r²SCAN", "program": "dft", "energy_above_hull_meV_per_atom": 73, "magnetic_order": "none"}, "notes_on_the_results": {"notes": ["The bands have a gap of 1.73 eV, against a gap of 1.81 eV without spin–orbit coupling.", "Within 0.3 eV of their top, the valence bands have maxima at X (2 valleys). Valleys with a barrier of under 15 meV between them count as one.", "The undoped values hang on the gap, and the coefficient above all on the assumption that electrons and holes have the same relaxation time. At 900 K they hold only for a perfect crystal, since a real one's defects can outnumber so few carriers. At 900 K the coefficient can be tens of μV/K off, since the sums count no state over 18 kT from the Fermi level. At 300 and 600 K the gap is too wide for the sums to give them.", "The highest power factor is sought among the dopings of 10¹⁷ to 10²¹ per cm³ that give the coefficient the carriers' own sign, and leave the Fermi level within 0.5 eV of the gap. At 300, 600 and 900 K it is still rising at one of those limits.", "The remaining notes are on the crystal's structure and ground state.", "Spin–orbit coupling narrows the gap in r²SCAN little, if at all. In our tests on such compounds of Pb, Bi or Po, that gap was typically 20 to 30% narrower than HSE06's, which may itself be too wide."]}, "run_times": {"this_property": ["r²SCAN+SOC single point with band energies (5 atoms, 100 k-points, bands at 60 k-points): 22 s on 4 vCPUs (Intel Xeon).", "r²SCAN+SOC single point with band energies, 2 runs (5 atoms, 100 k-points): 14 s (bands at 158 k-points) and 15 s (bands at 182 k-points) on 16 vCPUs (Intel Xeon).", "BoltzTraP2, band interpolation and Boltzmann transport (5 atoms, 8 bands, 360 irreducible k-points): 6 s on 4 vCPUs (AMD EPYC).", "BoltzTraP2, band interpolation and search for valleys (5 atoms, 8 bands, 360 irreducible k-points): 4 s on 4 vCPUs (AMD EPYC).", "Together these used 9.9 vCPU-minutes."]}}